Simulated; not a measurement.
{"formula": "Sr2Ca6Mn7TiO24", "space_group": "P1", "property": "refractive index and optical absorption", "method": {"name": "r²SCAN+U by independent particles, moved to HSE06's gap, without excitons, local fields, phonons or spin–orbit coupling", "program": "dft", "known_error": "We have no test on magnets, and in our tests on 54 other crystals with direct gaps over 1.2 eV, it missed the refractive index measured below the gap by 3% on average."}, "notes": ["In a magnet one shift for all transitions is crude, and those within an ion's own shell, which colour many such crystals, are missing.", "The onsets share the error of HSE06's gap. In our tests on 44 magnetic insulators of 3d metals, HSE06 missed the measured gap, mostly an edge of absorption, by 0.7 eV on average, and was usually too wide.", "The remaining notes are on the crystal's structure and ground state.", "In our tests on oxides, the gap in r²SCAN with a U missed measured ones by 0.5 eV on average, and was about as often too wide as too narrow.", "r²SCAN+U can choose the wrong magnetic order, or give one to a crystal that really has none."], "caution": "Some of these results are doubtful; see the notes after them.", "values": {"refractive_index_at_long_wavelengths": 2.58, "electronic_permittivity": 6.66, "refractive_index_at_589_nm": 3.06, "refractive_index_at_589_nm_by_polarisation": {"nearly perpendicular to the ac plane": 2.91, "at 12° from a": 3.13, "at 13° from c": 3.15}, "birefringence_at_long_wavelengths": 0.046, "birefringence_at_589_nm": 0.239, "abbe_number": null, "onset_of_direct_absorption_at_1_per_μm_eV": 2.1, "onset_above_band_gap_eV": 0.27, "onset_of_direct_absorption_at_10_per_μm_eV": 2.48, "direct_absorption_at_589_nm_per_μm": 1.2, "efficiency_of_an_ideal_solar_cell_0.5_μm_thick_by_direct_absorption_percent": 18.3}, "structure": {"cell": {"a": 7.51, "b": 7.512, "c": 7.523, "alpha": 90.04, "beta": 90.04, "gamma": 90.05}, "sites": [["Sr", "1a", 0, 0, 0], ["Sr", "1a", 0.4973, 0.9791, 0.9815], ["Ca", "1a", 0.0003, 0.512, 0.4998], ["Ca", "1a", 0.0036, 0.0033, 0.501], ["Ca", "1a", 0.4952, 0.4809, 0.9721], ["Ca", "1a", 0.4983, 0.4732, 0.4763], ["Ca", "1a", 0.4996, 0.9783, 0.473], ["Ca", "1a", 0.9982, 0.5028, 0.0107], ["Mn", "1a", 0.249, 0.2431, 0.2417], ["Mn", "1a", 0.2493, 0.2441, 0.7361], ["Mn", "1a", 0.2489, 0.7385, 0.243], ["Mn", "1a", 0.2488, 0.7396, 0.7371], ["Mn", "1a", 0.7487, 0.2428, 0.2413], ["Mn", "1a", 0.7487, 0.7385, 0.2429], ["Mn", "1a", 0.7489, 0.74, 0.7367], ["Ti", "1a", 0.7494, 0.2437, 0.736], ["O", "1a", 0.0035, 0.2663, 0.6992], ["O", "1a", 0.2117, 0.7705, 0.4902], ["O", "1a", 0.2157, 0.2755, 0.989], ["O", "1a", 0.2203, 0.9914, 0.7596], ["O", "1a", 0.2215, 0.4904, 0.276], ["O", "1a", 0.273, 0.9903, 0.2193], ["O", "1a", 0.2792, 0.7078, 0.991], ["O", "1a", 0.2824, 0.4928, 0.7045], ["O", "1a", 0.2894, 0.2111, 0.4882], ["O", "1a", 0.4948, 0.2269, 0.7698], ["O", "1a", 0.4984, 0.2753, 0.2067], ["O", "1a", 0.4989, 0.7176, 0.28], ["O", "1a", 0.4988, 0.7735, 0.7049], ["O", "1a", 0.7121, 0.2114, 0.4841], ["O", "1a", 0.7173, 0.7031, 0.991], ["O", "1a", 0.72, 0.4967, 0.7032], ["O", "1a", 0.7247, 0.9899, 0.2152], ["O", "1a", 0.7745, 0.9877, 0.7617], ["O", "1a", 0.7761, 0.4908, 0.2794], ["O", "1a", 0.7793, 0.2741, 0.9931], ["O", "1a", 0.7886, 0.7757, 0.4901], ["O", "1a", 0.9995, 0.2152, 0.2751], ["O", "1a", 0.9993, 0.7531, 0.2095], ["O", "1a", 0.9996, 0.7015, 0.7701]], "relaxed_in": "r²SCAN+U (U = 1.7 eV on Mn and 1.4 eV on Ti)", "starting_structure": "a calculated one from the Materials Project"}, "ground_state": {"method": "r²SCAN+U", "program": "dft", "energy_above_hull_meV_per_atom": 27, "magnetic_order": "ferrimagnetic"}, "notes_on_the_results": {"notes": ["Every transition is moved up by 0.91 eV, which makes the least direct gap 1.88 eV, as in HSE06. The band gap in HSE06 is 1.83 eV, and without phonons nothing is absorbed between the two. The calculated cell is nearly 4 copies of a smaller one, whose bands it folds together, so the least direct gap here may be an indirect gap of that smaller cell.", "The transition across r²SCAN+U's least direct gap, at Γ in this cell's folded zone, is weak: its Kane energy 2|p|²/m is 0.01 eV, as a mean over polarisations. The first transition at that point whose mean Kane energy is 1 eV or more lies 0.61 eV higher.", "Some polarisation reaches 1 per μm at 2.06 eV, and at 2.33 eV all of them do, a spread of 0.27 eV. The first polarisation lies at 11° from c and the last nearly perpendicular to the ac plane, 86° apart.", "Up to 9 eV, the mean ε₂, smoothed by 0.1 eV, has peaks of 6.8 at 3.2 eV and 7.6 at 5.0 eV.", "Light of 589 nm lies above the direct gap, so the index there is the real part of a complex one, which we haven't tested and which can change fast with the wavelength. The mean index rises by 0.4454 from 656 to 486 nm, for an Abbe number of 4.6, which doesn't count, since the crystal absorbs at or near those wavelengths.", "Sunlight (AM1.5G) offers 18.9 mA/cm² above the band gap of 1.83 eV, of which a film 500 nm thick on a mirror, with no reflection at its front, absorbs 13.1. With only the radiative loss of a perfect absorber with that gap, a film's efficiency would be 18.3%.", "The remaining notes are on the crystal's structure and ground state.", "The crystal's relaxation began in space group Amm2 with 40 atoms in the primitive cell, and didn't keep that symmetry."]}, "run_times": {"this_property": ["HSE06 single point (40 atoms, 16 k-points, spin-polarised): 1.9 min on 16 vCPUs (AMD EPYC).", "r²SCAN+U single point with independent-particle optics (40 atoms, 96 k-points, 48-point k-mesh for the optics, 353 bands, k·p interpolation between the k-points, spin-polarised): 7.5 min on 16 vCPUs (Intel Xeon).", "r²SCAN+U single point with independent-particle optics (40 atoms, 96 k-points, 1 k-point for the optics, 129 empty bands, spin-polarised): 3.3 min on 16 vCPUs (AMD EPYC).", "Together these used 3.4 vCPU-hours."]}}